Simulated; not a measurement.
{"fragment": "CH2CCHC", "formula": "C4H3", "face": "Ru(0001)", "about": "Part of a network of reactions for the thermal atomic layer deposition of Ru on itself. The slab was cut from the crystal at rev-vdW-DF2's lattice (a = 2.711, c = 4.276 Å), and is 6.4 Å thick, with its lowest 50% of atoms held. In rev-vdW-DF2's tests of this slab with Cl, CO and an adatom, a finer k-mesh than the energies' moved an energy of adsorption by up to 0.01 eV (0.5%), a wider cell (where the site was the same) by 0.01 eV (0.6%), and more held layers by 0.07 eV (3.3%), where the percentages are of those energies' mean size.", "method": "Plane-wave PAW DFT. rev-vdW-DF2 made the structures and vibrations, from starts that learned potentials proposed, and r²SCAN+rVV10, optB88-vdW and RPBE are single points on those structures. optB88-vdW is close kin to rev-vdW-DF2, so their agreement shows little, and RPBE has no dispersion, so it binds large fragments too weakly. A star marks what is adsorbed. Each fragment is alone in its cell on a clean face, where a film that grows is crowded and rough. Energies are electronic, with no zero-point energy unless they say so. The slab is Ru64, with its lowest 32 atoms held, in a cell of 1.02 nm² by 22.5 Å, with a dipole correction. Its k-mesh is 2×2 shifted for structures and 3×3 shifted for energies, which are extrapolated from a Gaussian smearing of 0.2 eV. Each energy had a search for lower electronic states. rev-vdW-DF2's also tested for a magnet, and the other methods have spin only where it found one. Free molecules and solids were relaxed in rev-vdW-DF2 too, in cells and meshes of their own, and each method has one cutoff for them and the slab. Atoms count as bonded within 1.22 times the sum of their covalent radii plus 0.1 Å, and hollows of different stacking aren't told apart. Wavenumbers are with the slab held still, so by the reduced mass the stretch of a bond to one of its atoms is too low, by up to about half where that atom is much the lighter.", "search": "The learned potential PET-MAD relaxed 56 starts, which were made by docking it at random sites. It then tried 32 changes to the lowest. Another learned potential relaxed 96 more starts. DFT relaxed 2 of the proposed structures.", "known_errors": ["Against 9 binding energies of H, O and small molecules on Ru, Rh and Ir, derived from measurements, the mean absolute error was 0.33 eV (29% of the mean size) in rev-vdW-DF2, 0.49 (43%) in r²SCAN+rVV10, 0.33 (29%) in optB88-vdW and 0.29 (25%) in RPBE. In rev-vdW-DF2, all of them were too strong. RPBE's error is mostly that of NH₃ and two alkanes, which it binds too weakly or not at all. In rev-vdW-DF2, 7 differences between them of over 0.2 eV (0.61 on average) were 25% off, and 100% had the right sign. So rev-vdW-DF2 missed our pass mark (0.2 eV and 25%, with differences under 50% off and 85% right in sign). Trends between faces are barely tested. No measured case had a halogen, a precursor or a large ligand, or was on Mo or a compound.", "A random 75 early fragments were searched again, about three times as hard and from another seed. In rev-vdW-DF2 that found a state over 0.1 eV lower (3% of a mean formation energy) in 6 of them, by at most 0.8 eV. The larger ones among them had had about 50 to 65 starts on PET-MAD, where later ones have 112."], "formation_energy_eV": {"reaction": "4 CH4(g) → CH2CCHC* + 6.5 H2(g)", "rev-vdW-DF2": 3.34, "r²SCAN+rVV10": 3.71, "optB88-vdW": 3.48, "RPBE": 4.84, "range": "1.50 eV, 39% of their mean size (0.37 eV without RPBE)", "signs": "agree"}, "in_rev-vdW-DF2": {"bonded": "C to 3 Ru; C to 1 Ru (×2); C to 2 Ru", "bonds_to_the_slab_Å": {"C1–Ru(s)": [1.99, 2.03, 2.08], "C2–Ru(s)": [2.18], "C4–Ru(s)": [2.08, 2.3], "C5–Ru(s)": [2.18]}, "own_bonds_Å": {"C1–C2": 1.44, "C2–H3": 1.1, "C2–C4": 1.45, "C4–C5": 1.46, "C5–H6": 1.1, "C5–H7": 1.1}, "bader_charge_e": -0.89, "bader_charges_e": {"C1": -0.51, "C2": -0.09, "H3": 0.06, "C4": -0.26, "C5": -0.16, "H6": 0.03, "H7": 0.02}, "work_function_eV": {"clean": 5.3, "with_it": 4.97}, "d_band_centre_of_the_bonded_atoms_when_clean_eV": -1.46, "largest_move_of_a_slab_atom_Å": 0.13, "wavenumbers_cm-1": "175 224 302 372 439 451 476 525 598 622 815 903 927 1060 1119 1181 1258 1393 2940 3004 3017", "poses_and_their_eV_above_it_on_the_structures_mesh": [["C to 3 Ru; C to 1 Ru (×2); C to 2 Ru", 0.0], ["C to 3 Ru (×2); C to 1 Ru (×2)", 0.33]], "structure_Å": "C1 0.00 0.00 1.25; C2 0.29 1.15 2.08; H3 -0.37 1.44 2.91; C4 1.40 2.00 1.69; C5 1.53 3.37 2.15; H6 2.52 3.68 2.50; H7 0.72 3.76 2.80; Ru(s) 1.37 -0.82 0.05; Ru(s) -0.11 1.65 -0.01; Ru(s) -1.48 -0.78 0.11; Ru(s) 2.64 1.57 0.07; Ru(s) 1.29 3.96 0.06"}, "run_times": ["a search for a fragment's poses with the learned potential PET-MAD (71 atoms): 142 s on 16 vCPUs (AMD EPYC).", "relaxations with a learned potential, and not DFT (71 atoms): 19 s on one shared H100.", "rev-vdW-DF2 relaxation of a slab, 3 runs (64 to 71 atoms): 29 to 79 s each on 16 vCPUs (AMD EPYC).", "rev-vdW-DF2 single point on a slab, with a search for lower electronic states, 3 runs (64 to 71 atoms): 16 to 310 s each on 16 vCPUs (AMD EPYC).", "r²SCAN+rVV10 single point on a slab, with a search for lower electronic states, 2 runs (64 to 71 atoms): 130 to 163 s each on 16 vCPUs (AMD EPYC).", "optB88-vdW single point on a slab, with a search for lower electronic states, 2 runs (64 to 71 atoms): 32 to 55 s each on 16 vCPUs (AMD EPYC).", "RPBE single point on a slab, with a search for lower electronic states, 2 runs (64 to 71 atoms): 24 to 47 s each on 16 vCPUs (AMD EPYC).", "rev-vdW-DF2 force constants of an adsorbate by finite differences in the DFT code, 2 runs (71 atoms): 272 to 343 s each on 16 vCPUs (AMD EPYC)."]}